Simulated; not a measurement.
{"formula": "SrPd4O8", "space_group": "R-3m", "property": "electric field gradients and quadrupole couplings", "method": {"name": "r²SCAN", "program": "dft", "known_error": "In our tests on 74 crystals, none a known magnet or with a U, 83 quadrupole couplings lay typically 10% from the measured ones, but small ones can be far off, and in four salts with nearly degenerate d orbitals Fe's Mössbauer splittings were mostly 1.6 to 3 times too large."}, "notes": ["The gradients are for atoms at rest. Vzz is the tensor's principal value of largest size. A coupling is the size of eQVzz/h, for the isotope's tabulated quadrupole moment Q (Stone, IAEA, INDC(NDS)-0833, 2021). A site's number counts its element's sites in the structure's order.", "The gradients are those of the magnetic state, whose order, uneven filling of the orbitals or slight distortion can give a site a gradient or an asymmetry that the structure's symmetry forbids. Where it makes a site's atoms differ, the largest is given. An NQR line leaves out the hyperfine field of that order, which would split it.", "The remaining notes are on the crystal's structure and ground state.", "r²SCAN can choose the wrong magnetic order, or give one to a crystal that really has none."], "caution": "Some of these results are doubtful; see the notes after them.", "values": {"sites": {"Sr": {"Vzz_1e21_V_per_m2": -13.7, "asymmetry": 0.01, "isotope": "87Sr", "quadrupole_coupling_size_MHz": 101, "highest_NQR_line_MHz": 16.8}, "Pd1": {"Vzz_1e21_V_per_m2": null}, "Pd2": {"Vzz_1e21_V_per_m2": null}, "O1": {"Vzz_1e21_V_per_m2": -6.15, "asymmetry": 0.0, "Vzz_axis": "along c", "isotope": "17O", "quadrupole_coupling_size_MHz": 3.81, "highest_NQR_line_MHz": 1.14}, "O2": {"Vzz_1e21_V_per_m2": -8.99, "asymmetry": 0.61, "isotope": "17O", "quadrupole_coupling_size_MHz": 5.56, "highest_NQR_line_MHz": 1.57}}}, "structure": {"cell": {"a": 6.192, "c": 17.914}, "sites": [["Sr", "3a", 0, 0, 0], ["Pd", "3b", 0, 0, 0.5], ["Pd", "9d", 0.5, 0, 0.5], ["O", "6c", 0, 0, 0.2213], ["O", "18h", 0.1535, 0.8465, 0.108]], "relaxed_in": "r²SCAN", "starting_structure": "a calculated one from the Alexandria database"}, "ground_state": {"method": "r²SCAN", "program": "dft", "energy_above_hull_meV_per_atom": 70, "magnetic_order": "antiferromagnetic"}, "notes_on_the_results": {"notes": ["In 10²¹ V/m², Vzz comes out as +1.93 (asymmetry 0.05) at Pd1 and +6.84 (asymmetry 0.10) at Pd2. That isn't given as a value, since it's what is left of large parts that cancel, on which our codes have disagreed.", "By Löwdin's projections, O1's p orbital along the axis of Vzz holds 1.70 electrons, and the two across it 1.55 each on average; O2's p orbital along the axis of Vzz holds 1.78 electrons, and the two across it 1.55 each on average. These counts move charge from anions to cations, so they compare only between sites with like neighbours, and to about 0.03 electron. In our tests such counts followed large changes of a gradient, but not always those of about 10%.", "The remaining notes are on the crystal's structure and ground state.", "Without a U, the gap in r²SCAN of a compound with moments on an open d shell can be several times too narrow."]}, "run_times": {"this_property": ["r²SCAN single point with electric field gradients (26 atoms, 108 k-points, spin-polarised): 23 s on 16 vCPUs (AMD EPYC).", "r²SCAN single point (26 atoms, 108 k-points, spin-polarised): 30 s on 16 vCPUs (AMD EPYC).", "Together these used 14 vCPU-minutes."]}}